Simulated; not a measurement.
{"formula": "SrPd4B", "space_group": "P6/mmm", "property": "relaxed structure and formation energy", "method": {"name": "r²SCAN", "program": "dft", "known_error": "On alloys and other crystals with few anions or none in our tests, it missed measured formation enthalpies by 0.05 eV per atom and volumes by 1.5% on average. Its competing phases and elements may have used any of our builds. Put on one zero, their energies agreed within 0.13 meV per atom in nine of ten, but about one magnetic run in fifty ended in another state."}, "notes": ["A learned potential took the relaxation's first steps, and DFT finished it. No distortion of lower symmetry was looked for, except any that an order of spins or orbitals brings, so the crystal may be unstable against one.", "The hull is built from a list of measured and predicted phases of these elements, in the same method. Most of those were relaxed by a learned potential and then loosely by DFT, which in a few left the potential's cell as it was.", "In our tests the cohesive energies of 22 transition metals missed by 0.4 eV per atom on average, and a compound carries its elements' errors in proportion.", "The states at the Fermi level are averaged over about 0.1 eV.", "A label such as Sr1 counts that element's sites, in the structure's order."], "values": {"formation_energy_eV_per_atom": -0.547, "energy_above_hull_meV_per_atom": 7, "cohesive_energy_eV_per_atom": 4.61, "band_gap_eV": 0.0, "states_at_fermi_level_per_eV_per_atom": 0.3, "unenhanced_sommerfeld_coefficient_mJ_per_K2_per_mol_of_atoms": 0.7, "density_g_per_cm3": 8.71, "volume_Å3_per_atom": 16.65, "magnetic_order": "none", "dimensions_of_bonding": 3, "is_polar": false, "nearest_neighbours_Å": {"Pd–B": 2.17, "Pd–Pd": 2.77, "Sr–Pd": 3.13}, "neighbours": {"Sr1": "18 Pd (6 at 3.20 and 12 at 3.60 Å) and 2 Sr at 3.76 Å", "Sr2": "12 Pd at 3.13 Å, 6 B at 3.20 Å and 2 Sr at 3.76 Å", "Pd1": "9 Pd (6 at 2.80 and 3 at 3.20 Å) and 3 Sr at 3.20 Å", "Pd2": "2 B at 2.17 Å (95° apart), 7 Pd (4 at 2.77, 2 at 2.80 and 1 at 2.93 Å) and 4 Sr (2 at 3.13 and 2 at 3.60 Å)", "B": "6 Pd at 2.17 Å and 3 Sr at 3.20 Å"}, "lowest_mixture_of_other_formulas": [{"formula": "Sr2Pd6B", "space_group": "Fm-3m", "share_of_atoms": 0.75, "formation_energy_eV_per_atom": -0.571, "structure_is_from": "Alexandria"}, {"formula": "Pd2B", "space_group": "Pnnm", "share_of_atoms": 0.25, "formation_energy_eV_per_atom": -0.277, "structure_is_from": "the Materials Project"}], "energy_above_that_mixture_meV_per_atom": -50}, "structure": {"cell": {"a": 5.539, "c": 7.517}, "sites": [["Sr", "1a", 0, 0, 0], ["Sr", "1b", 0, 0, 0.5], ["Pd", "2c", "1/3", "2/3", 0], ["Pd", "6i", 0.5, 0, 0.3054], ["B", "2d", "1/3", "2/3", 0.5]], "relaxed_in": "r²SCAN", "before_relaxation": {"source": "a calculated one from the Open Quantum Materials Database", "space_group": "P6/mmm", "cell": {"a": 5.587, "c": 7.581}, "sites": [["Sr", "1a", 0, 0, 0], ["Sr", "1b", 0, 0, 0.5], ["Pd", "2c", "1/3", "2/3", 0], ["Pd", "6i", 0.5, 0, 0.3063], ["B", "2d", "1/3", "2/3", 0.5]]}}, "notes_on_the_results": {"notes": ["The formation energy is relative to fcc Sr (ferromagnetic in r²SCAN, unlike the real metal; the moments lower that metal by about 8 meV per Sr atom), fcc Pd (ferromagnetic in r²SCAN, unlike the real metal; the moments lower that metal by about 10 meV per Pd atom) and α-rhombohedral B.", "The crystal lies 7 meV per atom above another structure of this formula, one from the Materials Project in space group Pnma. That structure has a formation energy of −0.554 eV per atom and 16.7 Å³ per atom, and is listed with 24 atoms in its primitive cell. On its own mesh of k-points, that structure's gap is zero in r²SCAN. The Materials Project or the COD lists a sample in that space group.", "No lower state came from starting with parallel or opposed spins.", "Its electrons could fill whole bands, but these overlap the next by at least 1.07 eV."]}, "run_times": {"relaxation_and_ground_state": ["The learned potential PET-MAD, first guess at the structure, which DFT may not use (12 atoms): 9 s on 4 vCPUs (Intel Xeon).", "r²SCAN single point, 10 runs (12 atoms): from 11 s (245 k-points, light settings) to 29 s (245 k-points, spin-polarised, light settings) on 4 vCPUs (Intel Xeon), summing to 2.8 min.", "r²SCAN single point, 4 runs (24 atoms, spin-polarised, light settings): from 14 s (147 k-points) to 32 s (144 k-points) on 16 vCPUs (Intel Xeon), summing to 92 s.", "r²SCAN relaxation, 2 runs (12 atoms): 7 s (567 k-points, 4 steps) and 13 s (245 k-points, 6 steps) on 16 vCPUs (Intel Xeon).", "r²SCAN single point with band energies (12 atoms, 294 k-points, bands at 109 k-points): 15 s on 16 vCPUs (Intel Xeon).", "Together these used 46 vCPU-minutes."]}}